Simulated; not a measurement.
{"formula": "SrCaGe", "space_group": "Pnma", "property": "electronic permittivity and Born charges", "method": {"name": "HSE06 perturbation theory, with the ions held, on the structure from r²SCAN", "program": "dft", "known_error": "In our tests of HSE06 on 19 crystals without moments, the electronic permittivity was typically 2% from the measured one, and at worst 35% too low."}, "notes": ["Those differ slightly, which adds to the error of any difference between the runs, and can by itself fail a check.", "The structure's stability wasn't tested in HSE06."], "caution": "Some of these results are doubtful; see the notes after them.", "structure": {"cell": {"a": 8.123, "b": 4.95, "c": 9.11}, "sites": [["Sr", "4c", 0.0216, 0.25, 0.1789], ["Ca", "4c", 0.1474, 0.25, 0.5748], ["Ge", "4c", 0.2681, 0.25, 0.8953]], "relaxed_in": "r²SCAN", "starting_structure": "a measured one from the Crystallography Open Database"}, "values": {"electronic_permittivity": null, "refractive_index": null, "principal_refractive_indices": null, "birefringence": null, "reflectance_below_the_gap": null, "electronic_polarisability_Å3_per_formula_unit": null, "electronic_permittivity_tensor": null, "born_charges_e": null}, "ground_state": {"method": "r²SCAN", "program": "dft", "energy_above_hull_meV_per_atom": 0, "magnetic_order": "none"}, "notes_on_the_results": {"notes": ["The numbers that follow are only as calculated, and are too unsure to count as results. The response to a field didn't converge with the k-points of our usual mesh, and no finer one was run.", "Electronic permittivity ε∞, with the ions held: 11.76 along a, 11.21 along b and 11.53 along c, with a mean of 11.50. Well below the gap and above the vibrations, the mean gives a refractive index of 3.392, and the birefringence is 0.081.", "Born charges in e, as means over directions: Sr +2.19, Ca +1.59, Ge −3.79.", "Where the gap without exact exchange is narrow or closed, as it is here, HSE06's electronic permittivity can be far off.", "The remaining notes are on the crystal's structure and ground state.", "At its size, the gap in r²SCAN is typically 20 to 40% too narrow, by our tests, and can be under half the real one."]}, "run_times": {"this_property": ["HSE06 single point (12 atoms, 24 k-points): 32 s on 16 vCPUs (AMD EPYC).", "HSE06 DFPT permittivity and Born charges with their ground state (12 atoms, 24 k-points): 18 min on 32 vCPUs (AMD EPYC).", "r²SCAN DFPT permittivity and Born charges with their ground state (12 atoms, 24 k-points): 80 s on 16 vCPUs (AMD EPYC).", "r²SCAN DFPT permittivity and Born charges with their ground state (12 atoms, 108 k-points, 500-point k-mesh for the density and further k-points of its own for the field's response): 4.8 min on 16 vCPUs (AMD EPYC).", "Together these used 11 vCPU-hours."]}}